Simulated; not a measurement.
{"material": "amorphous Fe₇₄Si₁₄Zr₁₂", "nominal_atomic_percent": {"Fe": 74.0, "Si": 14.0, "Zr": 12.0}, "how_its_cells_were_made": "The learned potential PET-OMat-S 1.0 cooled 4 melts of about 100 atoms (starting temperature 1900 K) at 21 K/ps, with its pressure corrected to DFT's, to 45% of their starting temperature, and then to 300 K in a few ps. VASP, in r²SCAN at one k-point, with collinear spin from a ferromagnetic start, then relaxed each glass's atoms and volume at 0 K. So fast a quench leaves more disorder than a real glass has, and the composition may really crystallise or unmix.", "cell": "Number 1 of 4. One cell's values scatter about the glass's.", "atoms_in_the_cell": {"Fe": 74, "Si": 14, "Zr": 12}, "structure": {"method": "A learned potential's quench, relaxed in r²SCAN by VASP.", "cubic_cell_side_angstrom": 10.962, "positions_angstrom": {"Fe": [[2.28, 9.22, 5.39], [1.76, 5.62, 7.05], [3.08, 10.86, 3.86], [3.25, 9.51, 10.5], [2.02, 6.87, 5.08], [10.35, 8.53, 9.02], [6.26, 6.26, 7.5], [3.87, 7.3, 6.83], [2.61, 5.04, 0.39], [7.35, 5.03, 3.78], [3.74, 0.61, 9.23], [4.61, 9.44, 5.63], [2.72, 2.66, 9.4], [0.27, 10.77, 3.92], [4.43, 2.38, 6.98], [10.91, 8.56, 4.9], [6.95, 10.2, 5.74], [8.25, 3.13, 5.17], [8.83, 5.02, 10.46], [6.13, 3.23, 2.32], [9.39, 5.85, 1.92], [0.68, 10.24, 6.76], [8.42, 5.57, 6.25], [3.48, 9.32, 7.96], [10.94, 1.6, 1.46], [10.43, 10.26, 0.02], [0.65, 4.2, 2.37], [8.98, 6.97, 4.27], [8.08, 6.92, 8.91], [5.1, 5.77, 2.75], [9.03, 1.14, 10.86], [2.59, 5.85, 2.9], [8.62, 1.94, 8.35], [1.38, 4.3, 4.7], [0.27, 6.43, 3.54], [6.91, 1.7, 6.61], [1.04, 7.93, 7.2], [1.18, 4.31, 8.94], [4.71, 1.34, 2.68], [1.82, 1.93, 3.02], [3.01, 1.01, 0.98], [9.17, 0.25, 2.37], [5.15, 0.75, 5.06], [8.56, 9.42, 4.17], [7.35, 1.16, 3.9], [1.67, 8.4, 2.98], [5.37, 8.36, 0.79], [5.34, 0.1, 7.48], [10.33, 2.87, 9.77], [6.6, 0.88, 9.68], [10.12, 0.04, 8.69], [7.04, 5.06, 1.25], [8.12, 4.26, 8.22], [5.25, 7.36, 9.47], [1.23, 10.57, 1.81], [7.59, 3.0, 10.48], [3.35, 2.36, 4.79], [5.99, 2.88, 8.62], [3.2, 7.4, 1.14], [3.54, 3.62, 2.6], [1.26, 1.52, 5.5], [6.14, 8.66, 7.57], [5.14, 10.88, 0.53], [1.15, 1.41, 8.02], [4.81, 5.8, 0.37], [7.42, 7.05, 0.21], [1.19, 0.85, 10.37], [3.94, 7.91, 3.78], [0.13, 4.81, 0.04], [10.33, 5.93, 8.43], [1.18, 8.76, 0.34], [9.81, 4.66, 4.22], [9.95, 7.17, 10.78], [5.77, 3.01, 4.55]], "Si": [[2.28, 3.34, 6.87], [7.0, 1.11, 1.31], [7.78, 10.63, 7.95], [10.56, 2.37, 4.0], [5.34, 9.74, 9.51], [6.4, 4.13, 6.5], [0.88, 6.61, 1.3], [1.37, 9.84, 9.05], [3.09, 0.32, 6.45], [1.7, 2.95, 0.57], [10.73, 6.23, 5.9], [3.54, 9.67, 1.88], [6.49, 5.11, 9.81], [7.28, 7.25, 2.52]], "Zr": [[4.79, 2.89, 0.11], [4.03, 4.86, 8.5], [6.38, 7.4, 5.11], [8.96, 8.35, 6.8], [9.44, 0.55, 5.85], [8.86, 3.16, 1.97], [9.96, 8.59, 2.17], [6.1, 9.86, 3.06], [1.95, 7.0, 9.53], [7.87, 9.56, 10.64], [10.48, 3.51, 6.81], [4.06, 5.01, 5.24]]}}, "density": {"method": "The volume that VASP's r²SCAN gave after the learned potential's quench.", "known_error": "Against 31 measured amorphous metals it was 3% high on average, and its root-mean-square error in a change was 9%.", "g_per_cm3": 7.09}}